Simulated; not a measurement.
{"material": "amorphous B₀.₈Sn₀.₂O₁.₆ on 4H-SiC", "family": "amorphous insulators on GaN and silicon carbide", "design": {"channel": "4H-SiC", "host": "B", "guest": "Sn", "share": 0.2, "nitrogen": 0}, "what": "one periodic stack of amorphous B₀.₈Sn₀.₂O₁.₆ and 4H-SiC(0001), with two interfaces", "formula": "Sn9B36C120H24O84Si120", "method": "Quenched from the melt with the learned potential PET-MAD, and partly relaxed in r²SCAN with the channel's inner planes held. The barriers use this stack's line-up, HSE06 edges for the channel, and dielectric-dependent PBE0 edges for the vibrating glass. The channel is two mirrored halves, whose backs are capped with hydrogen and face each other across a gap.", "check_against_measurements": {"summary": "Barriers for holes were compared with 18 photoemission values from three groups, mostly of simple oxides on GaN. A change of insulator within one group's values was 0.63 eV off, against 1.03 eV for predicting no change, but among the metal oxides alone it was hardly better than predicting no change. Barriers for electrons failed the same check (1.6 eV off, no better than no change), and oxynitrides, the interface's own dipole and the other properties are unchecked.", "properties": {"barrier for holes": {"bar": "missed, with an error in a change of 0.63 eV, where 0.5 was allowed and predicting no change gives 1.03", "least_change_taken_as_resolved": "0.65 eV"}}, "failed": {"barrier for electrons": "an error in a change of 1.63 eV, against a bar of 0.50 and 1.60 for predicting no change"}}, "known_limit": "Against 12 measured cases on GaN and SiC, ten of this method's conduction edges were within about 0.8 eV, as often high as low. MgO's was about 3 eV too low, and that of an oxide of Al and Ti 1.5 eV too high. So a change in the barrier for electrons between insulators was no better than predicting none.", "caveats": ["By our own rule, a cell is partly crystallised if its cations' strongest Bragg peak is over half a perfect crystal's. Glassy ones have 0.15 to 0.4 of it, and some lie between.", "The hybrid's gaps of these glasses can miss those of real films by about 2 eV either way. Silica's is 9.9 eV against a measured 8.9 (Afanas'ev and Stesmans, 2000), and MgO's barriers on GaN are 2.3 eV for holes and 0.1 for electrons, against a measured 1.2 and 2.8 (Supardan and colleagues, 2019)."], "quench_ps": 13.8, "partly_crystallised": false, "strongest_bragg_peak_of_the_cations": 0.194, "barriers_ev": {"electrons": null, "holes": null}, "r2scan_gap_at_one_k_point_ev": 0.013, "largest_force_left_ev_angstrom": 0.094, "structure_from_learned_potential": {"lattice_angstrom": [[9.228, 5.328, 0.0], [-9.228, 5.328, 0.0], [0.0, 0.0, 46.602]], "sites_fractional": [["Si", 0.9982, 0.5003, 0.5876], ["Si", 0.1623, 0.834, 0.588], ["Si", 0.9947, 0.0027, 0.5872], ["Si", 0.1638, 0.345, 0.5902], ["Si", 0.3371, 0.6763, 0.5877], ["Si", 0.338, 0.1721, 0.5885], ["Si", 0.5, 0.5036, 0.5896], ["Si", 0.658, 0.834, 0.5875], ["Si", 0.4995, 0.9984, 0.5875], ["Si", 0.6595, 0.332, 0.5886], ["Si", 0.8318, 0.6706, 0.5887], ["Si", 0.8337, 0.1644, 0.5875], ["C", 0.1648, 0.6681, 0.5745], ["C", 0.3319, 0.0017, 0.575], ["C", 0.1671, 0.1734, 0.577], ["C", 0.3327, 0.5044, 0.5755], ["C", 0.4984, 0.8361, 0.5718], ["C", 0.4992, 0.3374, 0.5736], ["C", 0.6654, 0.6695, 0.5749], ["C", 0.8285, 0.9982, 0.5732], ["C", 0.6671, 0.1685, 0.5752], ["C", 0.8304, 0.5009, 0.5758], ["C", 0.9979, 0.8369, 0.5742], ["C", 0.9973, 0.334, 0.5739], ["Si", 0.1667, 0.667, 0.5342], ["Si", 0.3331, 0.0001, 0.5344], ["Si", 0.1672, 0.1688, 0.5351], ["Si", 0.3333, 0.5005, 0.5348], ["Si", 0.4998, 0.8336, 0.5331], ["Si", 0.4999, 0.3343, 0.5341], ["Si", 0.6662, 0.667, 0.5346], ["Si", 0.8319, 0.9991, 0.5336], ["Si", 0.6668, 0.1669, 0.5345], ["Si", 0.8324, 0.4999, 0.5347], ["Si", 0.9993, 0.8338, 0.5341], ["Si", 0.9998, 0.3333, 0.534], ["C", 0.1667, 0.5, 0.5206], ["C", 0.3333, 0.8333, 0.5206], ["C", 0.1667, 1.0, 0.5206], ["C", 0.3333, 0.3333, 0.5206], ["C", 0.5, 0.6667, 0.5206], ["C", 0.5, 0.1667, 0.5206], ["C", 0.6667, 0.5, 0.5206], ["C", 0.8333, 0.8333, 0.5206], ["C", 0.6667, 1.0, 0.5206], ["C", 0.8333, 0.3333, 0.5206], ["C", 0.0, 0.6667, 0.5206], ["C", 0.0, 0.1667, 0.5206], ["Si", 0.1667, 0.5, 0.48], ["Si", 0.3333, 0.8333, 0.48], ["Si", 0.1667, 1.0, 0.48], ["Si", 0.3333, 0.3333, 0.48], ["Si", 0.5, 0.6667, 0.48], ["Si", 0.5, 0.1667, 0.48], ["Si", 0.6667, 0.5, 0.48], ["Si", 0.8333, 0.8333, 0.48], ["Si", 0.6667, 1.0, 0.48], ["Si", 0.8333, 0.3333, 0.48], ["Si", 0.0, 0.6667, 0.48], ["Si", 0.0, 0.1667, 0.48], ["C", 0.1667, 0.6667, 0.4665], ["C", 0.3333, 0.0, 0.4665], ["C", 0.1667, 0.1667, 0.4665], ["C", 0.3333, 0.5, 0.4665], ["C", 0.5, 0.8333, 0.4665], ["C", 0.5, 0.3333, 0.4665], ["C", 0.6667, 0.6667, 0.4665], ["C", 0.8333, 0.0, 0.4665], ["C", 0.6667, 0.1667, 0.4665], ["C", 0.8333, 0.5, 0.4665], ["C", 0.0, 0.8333, 0.4665], ["C", 0.0, 0.3333, 0.4665], ["Si", 0.1667, 0.6667, 0.4259], ["Si", 0.3333, 0.0, 0.4259], ["Si", 0.1667, 0.1667, 0.4259], ["Si", 0.3333, 0.5, 0.4259], ["Si", 0.5, 0.8333, 0.4259], ["Si", 0.5, 0.3333, 0.4259], ["Si", 0.6667, 0.6667, 0.4259], ["Si", 0.8333, 0.0, 0.4259], ["Si", 0.6667, 0.1667, 0.4259], ["Si", 0.8333, 0.5, 0.4259], ["Si", 0.0, 0.8333, 0.4259], ["Si", 0.0, 0.3333, 0.4259], ["C", 1.0, 0.5, 0.4126], ["C", 0.1667, 0.8333, 0.4126], ["C", 0.0, 0.0, 0.4126], ["C", 0.1667, 0.3333, 0.4126], ["C", 0.3333, 0.6667, 0.4126], ["C", 0.3333, 0.1667, 0.4126], ["C", 0.5, 0.5, 0.4126], ["C", 0.6667, 0.8333, 0.4126], ["C", 0.5, 1.0, 0.4126], ["C", 0.6667, 0.3333, 0.4126], ["C", 0.8333, 0.6667, 0.4126], ["C", 0.8333, 0.1667, 0.4126], ["Si", 1.0, 0.5, 0.3719], ["Si", 0.1667, 0.8333, 0.3719], ["Si", 0.0, 0.0, 0.3719], ["Si", 0.1667, 0.3333, 0.3719], ["Si", 0.3333, 0.6667, 0.3719], ["Si", 0.3333, 0.1667, 0.3719], ["Si", 0.5, 0.5, 0.3719], ["Si", 0.6667, 0.8333, 0.3719], ["Si", 0.5, 1.0, 0.3719], ["Si", 0.6667, 0.3333, 0.3719], ["Si", 0.8333, 0.6667, 0.3719], ["Si", 0.8333, 0.1667, 0.3719], ["C", 0.1667, 0.6667, 0.3584], ["C", 0.3333, 0.0, 0.3584], ["C", 0.1667, 0.1667, 0.3584], ["C", 0.3333, 0.5, 0.3584], ["C", 0.5, 0.8333, 0.3584], ["C", 0.5, 0.3333, 0.3584], ["C", 0.6667, 0.6667, 0.3584], ["C", 0.8333, 0.0, 0.3584], ["C", 0.6667, 0.1667, 0.3584], ["C", 0.8333, 0.5, 0.3584], ["C", 0.0, 0.8333, 0.3584], ["C", 0.0, 0.3333, 0.3584], ["H", 0.1667, 0.6667, 0.3354], ["H", 0.3333, 0.0, 0.3354], ["H", 0.1667, 0.1667, 0.3354], ["H", 0.3333, 0.5, 0.3354], ["H", 0.5, 0.8333, 0.3354], ["H", 0.5, 0.3333, 0.3354], ["H", 0.6667, 0.6667, 0.3354], ["H", 0.8333, 0.0, 0.3354], ["H", 0.6667, 0.1667, 0.3354], ["H", 0.8333, 0.5, 0.3354], ["H", 0.0, 0.8333, 0.3354], ["H", 0.0, 0.3333, 0.3354], ["Si", 0.0062, 0.5052, 0.998], ["Si", 0.1657, 0.8329, 0.0004], ["Si", 0.0029, 0.0002, 0.0005], ["Si", 0.1626, 0.3323, 0.0013], ["Si", 0.3338, 0.6658, 0.9989], ["Si", 0.335, 0.1642, 0.0004], ["Si", 0.4993, 0.4996, 0.9984], ["Si", 0.6753, 0.83, 0.997], ["Si", 0.4964, 0.9929, 0.0016], ["Si", 0.6693, 0.3269, 0.9991], ["Si", 0.8312, 0.659, 0.001], ["Si", 0.8282, 0.1661, 0.9991], ["C", 0.1698, 0.6684, 0.014], ["C", 0.3324, 0.999, 0.0146], ["C", 0.1688, 0.1667, 0.0142], ["C", 0.3337, 0.4986, 0.0132], ["C", 0.5049, 0.8293, 0.0128], ["C", 0.5032, 0.3342, 0.012], ["C", 0.6647, 0.6622, 0.0134], ["C", 0.8355, 0.0018, 0.0123], ["C", 0.6635, 0.1618, 0.0146], ["C", 0.8345, 0.4943, 0.0135], ["C", 0.9976, 0.8314, 0.0138], ["C", 0.9964, 0.3327, 0.0131], ["Si", 0.1672, 0.6668, 0.0537], ["Si", 0.333, 0.9997, 0.0543], ["Si", 0.167, 0.1666, 0.0542], ["Si", 0.334, 0.5004, 0.0536], ["Si", 0.5013, 0.8322, 0.0533], ["Si", 0.5012, 0.3342, 0.0532], ["Si", 0.6655, 0.6657, 0.0536], ["Si", 0.8332, 0.0003, 0.0532], ["Si", 0.6664, 0.1661, 0.0542], ["Si", 0.8337, 0.4985, 0.0536], ["Si", 0.9995, 0.833, 0.054], ["Si", 0.9988, 0.3335, 0.0535], ["C", 0.1667, 0.5, 0.0674], ["C", 0.3333, 0.8333, 0.0674], ["C", 0.1667, 1.0, 0.0674], ["C", 0.3333, 0.3333, 0.0674], ["C", 0.5, 0.6667, 0.0674], ["C", 0.5, 0.1667, 0.0674], ["C", 0.6667, 0.5, 0.0674], ["C", 0.8333, 0.8333, 0.0674], ["C", 0.6667, 1.0, 0.0674], ["C", 0.8333, 0.3333, 0.0674], ["C", 0.0, 0.6667, 0.0674], ["C", 0.0, 0.1667, 0.0674], ["Si", 0.1667, 0.5, 0.1081], ["Si", 0.3333, 0.8333, 0.1081], ["Si", 0.1667, 1.0, 0.1081], ["Si", 0.3333, 0.3333, 0.1081], ["Si", 0.5, 0.6667, 0.1081], ["Si", 0.5, 0.1667, 0.1081], ["Si", 0.6667, 0.5, 0.1081], ["Si", 0.8333, 0.8333, 0.1081], ["Si", 0.6667, 1.0, 0.1081], ["Si", 0.8333, 0.3333, 0.1081], ["Si", 0.0, 0.6667, 0.1081], ["Si", 0.0, 0.1667, 0.1081], ["C", 0.1667, 0.6667, 0.1216], ["C", 0.3333, 0.0, 0.1216], ["C", 0.1667, 0.1667, 0.1216], ["C", 0.3333, 0.5, 0.1216], ["C", 0.5, 0.8333, 0.1216], ["C", 0.5, 0.3333, 0.1216], ["C", 0.6667, 0.6667, 0.1216], ["C", 0.8333, 0.0, 0.1216], ["C", 0.6667, 0.1667, 0.1216], ["C", 0.8333, 0.5, 0.1216], ["C", 0.0, 0.8333, 0.1216], ["C", 0.0, 0.3333, 0.1216], ["Si", 0.1667, 0.6667, 0.1621], ["Si", 0.3333, 0.0, 0.1621], ["Si", 0.1667, 0.1667, 0.1621], ["Si", 0.3333, 0.5, 0.1621], ["Si", 0.5, 0.8333, 0.1621], ["Si", 0.5, 0.3333, 0.1621], ["Si", 0.6667, 0.6667, 0.1621], ["Si", 0.8333, 0.0, 0.1621], ["Si", 0.6667, 0.1667, 0.1621], ["Si", 0.8333, 0.5, 0.1621], ["Si", 0.0, 0.8333, 0.1621], ["Si", 0.0, 0.3333, 0.1621], ["C", 1.0, 0.5, 0.1755], ["C", 0.1667, 0.8333, 0.1755], ["C", 0.0, 0.0, 0.1755], ["C", 0.1667, 0.3333, 0.1755], ["C", 0.3333, 0.6667, 0.1755], ["C", 0.3333, 0.1667, 0.1755], ["C", 0.5, 0.5, 0.1755], ["C", 0.6667, 0.8333, 0.1755], ["C", 0.5, 1.0, 0.1755], ["C", 0.6667, 0.3333, 0.1755], ["C", 0.8333, 0.6667, 0.1755], ["C", 0.8333, 0.1667, 0.1755], ["Si", 1.0, 0.5, 0.2161], ["Si", 0.1667, 0.8333, 0.2161], ["Si", 0.0, 0.0, 0.2161], ["Si", 0.1667, 0.3333, 0.2161], ["Si", 0.3333, 0.6667, 0.2161], ["Si", 0.3333, 0.1667, 0.2161], ["Si", 0.5, 0.5, 0.2161], ["Si", 0.6667, 0.8333, 0.2161], ["Si", 0.5, 1.0, 0.2161], ["Si", 0.6667, 0.3333, 0.2161], ["Si", 0.8333, 0.6667, 0.2161], ["Si", 0.8333, 0.1667, 0.2161], ["C", 0.1667, 0.6667, 0.2296], ["C", 0.3333, 0.0, 0.2296], ["C", 0.1667, 0.1667, 0.2296], ["C", 0.3333, 0.5, 0.2296], ["C", 0.5, 0.8333, 0.2296], ["C", 0.5, 0.3333, 0.2296], ["C", 0.6667, 0.6667, 0.2296], ["C", 0.8333, 0.0, 0.2296], ["C", 0.6667, 0.1667, 0.2296], ["C", 0.8333, 0.5, 0.2296], ["C", 0.0, 0.8333, 0.2296], ["C", 0.0, 0.3333, 0.2296], ["H", 0.1667, 0.6667, 0.2526], ["H", 0.3333, 0.0, 0.2526], ["H", 0.1667, 0.1667, 0.2526], ["H", 0.3333, 0.5, 0.2526], ["H", 0.5, 0.8333, 0.2526], ["H", 0.5, 0.3333, 0.2526], ["H", 0.6667, 0.6667, 0.2526], ["H", 0.8333, 0.0, 0.2526], ["H", 0.6667, 0.1667, 0.2526], ["H", 0.8333, 0.5, 0.2526], ["H", 0.0, 0.8333, 0.2526], ["H", 0.0, 0.3333, 0.2526], ["O", 0.2895, 0.0777, 0.8643], ["O", 0.5623, 0.3204, 0.7452], ["O", 0.8109, 0.5777, 0.9091], ["O", 0.7415, 0.6355, 0.7851], ["O", 0.449, 0.0189, 0.6924], ["B", 0.9849, 0.5364, 0.802], ["Sn", 0.3351, 0.532, 0.7885], ["O", 0.3664, 0.1835, 0.623], ["O", 0.0669, 0.6454, 0.908], ["B", 0.0409, 0.5131, 0.6902], ["O", 0.154, 0.0831, 0.7892], ["O", 0.0241, 0.0174, 0.9657], ["O", 0.9068, 0.1859, 0.7], ["B", 0.1399, 0.9464, 0.7859], ["O", 0.2481, 0.9366, 0.6635], ["O", 0.2204, 0.9321, 0.7148], ["B", 0.1221, 0.8573, 0.6493], ["O", 0.1612, 0.8386, 0.966], ["O", 0.3954, 0.379, 0.7727], ["O", 0.2082, 0.6711, 0.7465], ["O", 0.8231, 0.6323, 0.9673], ["O", 0.5416, 0.2229, 0.8556], ["Sn", 0.2632, 0.2713, 0.944], ["B", 0.03, 0.9891, 0.9377], ["O", 0.0265, 0.5256, 0.964], ["B", 0.4793, 0.3519, 0.7588], ["O", 0.5826, 0.7482, 0.7207], ["B", 0.8303, 0.1795, 0.8387], ["O", 0.3714, 0.4184, 0.916], ["O", 0.8647, 0.0245, 0.6634], ["O", 0.7321, 0.759, 0.8259], ["O", 0.6093, 0.1058, 0.9289], ["O", 0.629, 0.3133, 0.6231], ["B", 0.9166, 0.3184, 0.8891], ["O", 0.9905, 0.4266, 0.7146], ["O", 0.8803, 0.5287, 0.8199], ["O", 0.6408, 0.4549, 0.8362], ["O", 0.0749, 0.2624, 0.7866], ["O", 0.8498, 0.2021, 0.8685], ["B", 0.1911, 0.7833, 0.8165], ["O", 0.9264, 0.2855, 0.8219], ["O", 0.1392, 0.8211, 0.6219], ["O", 0.3748, 0.8766, 0.9224], ["O", 0.8245, 0.1753, 0.7747], ["O", 0.0514, 0.6438, 0.6921], ["B", 0.2687, 0.1909, 0.8562], ["O", 0.2087, 0.9129, 0.8077], ["B", 0.5223, 0.3344, 0.8464], ["B", 0.6707, 0.6976, 0.8003], ["B", 0.2989, 0.9581, 0.6908], ["O", 0.5019, 0.5, 0.6237], ["O", 0.7177, 0.9531, 0.7481], ["B", 0.0814, 0.4431, 0.6385], ["O", 0.3347, 0.1634, 0.9653], ["O", 0.4964, 0.3139, 0.6643], ["B", 0.8937, 0.0578, 0.6355], ["O", 0.329, 0.6618, 0.9643], ["B", 0.8002, 0.6709, 0.7586], ["O", 0.3307, 0.723, 0.702], ["B", 0.4862, 0.5997, 0.7221], ["B", 0.6994, 0.8239, 0.7382], ["B", 0.052, 0.1232, 0.785], ["B", 0.5382, 0.9895, 0.678], ["Sn", 0.7619, 0.3619, 0.759], ["O", 0.6809, 0.0808, 0.6767], ["O", 0.0058, 0.4924, 0.6225], ["B", 0.4238, 0.0902, 0.8611], ["O", 0.8131, 0.9267, 0.883], ["B", 0.406, 0.7129, 0.6793], ["O", 0.4752, 0.9761, 0.9677], ["B", 0.8821, 0.2846, 0.7138], ["B", 0.4818, 0.9808, 0.938], ["B", 0.9489, 0.2808, 0.7918], ["Sn", 0.5395, 0.516, 0.6673], ["B", 0.48, 0.5245, 0.9321], ["O", 0.879, 0.4191, 0.8903], ["O", 0.8516, 0.1481, 0.6221], ["O", 0.081, 0.457, 0.6674], ["O", 0.0664, 0.8538, 0.7645], ["Sn", 0.773, 0.7081, 0.9343], ["O", 0.1166, 0.1099, 0.9198], ["O", 0.9564, 0.8709, 0.9225], ["O", 0.1498, 0.3758, 0.6248], ["O", 0.151, 0.3295, 0.9667], ["Sn", 0.1929, 0.7043, 0.9415], ["O", 0.5536, 0.6933, 0.7885], ["B", 0.6918, 0.1891, 0.952], ["O", 0.3637, 0.713, 0.6216], ["O", 0.83, 0.6699, 0.6231], ["Sn", 0.0801, 0.7428, 0.7312], ["O", 0.6729, 0.3355, 0.7971], ["O", 0.973, 0.0064, 0.6218], ["O", 0.5806, 0.6414, 0.9187], ["O", 0.4811, 0.4875, 0.9622], ["O", 0.2592, 0.769, 0.8397], ["O", 0.4657, 0.7681, 0.8554], ["O", 0.7057, 0.8225, 0.9635], ["O", 0.5072, 0.4977, 0.711], ["Sn", 0.9869, 0.1177, 0.8867], ["O", 0.7328, 0.046, 0.8292], ["B", 0.3898, 0.8403, 0.8532], ["O", 0.7967, 0.1638, 0.9642], ["B", 0.8159, 0.0463, 0.7675], ["O", 0.4866, 0.8473, 0.6639], ["O", 0.7543, 0.2487, 0.7259], ["O", 0.8635, 0.5907, 0.7474], ["O", 0.356, 0.5703, 0.7367], ["O", 0.9144, 0.0129, 0.7784], ["B", 0.7328, 0.4397, 0.8176], ["B", 0.4971, 0.2716, 0.6372], ["B", 0.2966, 0.6557, 0.7284], ["O", 0.0079, 0.2946, 0.906], ["O", 0.963, 0.4268, 0.7814], ["O", 0.7929, 0.771, 0.7417], ["O", 0.1129, 0.6587, 0.8007], ["O", 0.7451, 0.6641, 0.6704], ["O", 0.4061, 0.596, 0.6706], ["O", 0.9901, 0.8159, 0.6606], ["B", 0.9208, 0.5525, 0.9043], ["O", 0.1357, 0.1794, 0.8571], ["O", 0.6669, 0.2939, 0.9643], ["Sn", 0.6749, 0.8676, 0.851], ["O", 0.386, 0.3189, 0.8465], ["B", 0.8541, 0.7169, 0.6513], ["B", 0.4974, 0.8415, 0.6307], ["B", 0.8131, 0.093, 0.6803], ["O", 0.6276, 0.8358, 0.6219], ["O", 0.5047, 0.9754, 0.6217], ["O", 0.4508, 0.9791, 0.8626]]}, "structure_after_r2scan": {"lattice_angstrom": [[9.228, 5.328, 0.0], [-9.228, 5.328, 0.0], [0.0, 0.0, 46.602]], "sites_fractional": [["Si", 0.9996, 0.4993, 0.588], ["Si", 0.1646, 0.8341, 0.5881], ["Si", 0.9965, 0.0012, 0.5871], ["Si", 0.1662, 0.344, 0.5899], ["Si", 0.339, 0.6759, 0.588], ["Si", 0.3382, 0.1703, 0.5883], ["Si", 0.5022, 0.503, 0.5899], ["Si", 0.6609, 0.8336, 0.5873], ["Si", 0.5014, 0.9987, 0.5877], ["Si", 0.6606, 0.3306, 0.5887], ["Si", 0.8338, 0.6697, 0.5889], ["Si", 0.8362, 0.1639, 0.5879], ["C", 0.1657, 0.6671, 0.5749], ["C", 0.3329, 0.0002, 0.575], ["C", 0.1675, 0.1717, 0.5769], ["C", 0.3345, 0.5037, 0.5756], ["C", 0.4993, 0.8352, 0.5719], ["C", 0.4994, 0.3359, 0.5738], ["C", 0.6667, 0.6681, 0.5751], ["C", 0.8298, 0.9974, 0.5732], ["C", 0.6685, 0.1674, 0.5754], ["C", 0.831, 0.4992, 0.5761], ["C", 0.999, 0.8353, 0.5743], ["C", 0.9981, 0.3328, 0.574], ["Si", 0.1672, 0.6671, 0.5344], ["Si", 0.3336, 0.0001, 0.5344], ["Si", 0.1675, 0.1687, 0.535], ["Si", 0.3341, 0.501, 0.5348], ["Si", 0.5002, 0.8339, 0.5331], ["Si", 0.5004, 0.3346, 0.5341], ["Si", 0.6669, 0.6672, 0.5346], ["Si", 0.8324, 0.9994, 0.5337], ["Si", 0.6675, 0.1671, 0.5346], ["Si", 0.8329, 0.4998, 0.5348], ["Si", 0.9998, 0.8338, 0.5342], ["Si", 0.0001, 0.3334, 0.5341], ["C", 0.1667, 0.5, 0.5206], ["C", 0.3333, 0.8333, 0.5206], ["C", 0.1667, 1.0, 0.5206], ["C", 0.3333, 0.3333, 0.5206], ["C", 0.5, 0.6667, 0.5206], ["C", 0.5, 0.1667, 0.5206], ["C", 0.6667, 0.5, 0.5206], ["C", 0.8333, 0.8333, 0.5206], ["C", 0.6667, 1.0, 0.5206], ["C", 0.8333, 0.3333, 0.5206], ["C", 0.0, 0.6667, 0.5206], ["C", 0.0, 0.1667, 0.5206], ["Si", 0.1667, 0.5, 0.48], ["Si", 0.3333, 0.8333, 0.48], ["Si", 0.1667, 1.0, 0.48], ["Si", 0.3333, 0.3333, 0.48], ["Si", 0.5, 0.6667, 0.48], ["Si", 0.5, 0.1667, 0.48], ["Si", 0.6667, 0.5, 0.48], ["Si", 0.8333, 0.8333, 0.48], ["Si", 0.6667, 1.0, 0.48], ["Si", 0.8333, 0.3333, 0.48], ["Si", 0.0, 0.6667, 0.48], ["Si", 0.0, 0.1667, 0.48], ["C", 0.1667, 0.6667, 0.4665], ["C", 0.3333, 0.0, 0.4665], ["C", 0.1667, 0.1667, 0.4665], ["C", 0.3333, 0.5, 0.4665], ["C", 0.5, 0.8333, 0.4665], ["C", 0.5, 0.3333, 0.4665], ["C", 0.6667, 0.6667, 0.4665], ["C", 0.8333, 0.0, 0.4665], ["C", 0.6667, 0.1667, 0.4665], ["C", 0.8333, 0.5, 0.4665], ["C", 0.0, 0.8333, 0.4665], ["C", 0.0, 0.3333, 0.4665], ["Si", 0.1667, 0.6667, 0.4259], ["Si", 0.3333, 0.0, 0.4259], ["Si", 0.1667, 0.1667, 0.4259], ["Si", 0.3333, 0.5, 0.4259], ["Si", 0.5, 0.8333, 0.4259], ["Si", 0.5, 0.3333, 0.4259], ["Si", 0.6667, 0.6667, 0.4259], ["Si", 0.8333, 0.0, 0.4259], ["Si", 0.6667, 0.1667, 0.4259], ["Si", 0.8333, 0.5, 0.4259], ["Si", 0.0, 0.8333, 0.4259], ["Si", 0.0, 0.3333, 0.4259], ["C", 1.0, 0.5, 0.4126], ["C", 0.1667, 0.8333, 0.4126], ["C", 0.0, 0.0, 0.4126], ["C", 0.1667, 0.3333, 0.4126], ["C", 0.3333, 0.6667, 0.4126], ["C", 0.3333, 0.1667, 0.4126], ["C", 0.5, 0.5, 0.4126], ["C", 0.6667, 0.8333, 0.4126], ["C", 0.5, 1.0, 0.4126], ["C", 0.6667, 0.3333, 0.4126], ["C", 0.8333, 0.6667, 0.4126], ["C", 0.8333, 0.1667, 0.4126], ["Si", 1.0, 0.5, 0.3719], ["Si", 0.1667, 0.8333, 0.3719], ["Si", 0.0, 0.0, 0.3719], ["Si", 0.1667, 0.3333, 0.3719], ["Si", 0.3333, 0.6667, 0.3719], ["Si", 0.3333, 0.1667, 0.3719], ["Si", 0.5, 0.5, 0.3719], ["Si", 0.6667, 0.8333, 0.3719], ["Si", 0.5, 1.0, 0.3719], ["Si", 0.6667, 0.3333, 0.3719], ["Si", 0.8333, 0.6667, 0.3719], ["Si", 0.8333, 0.1667, 0.3719], ["C", 0.1667, 0.6667, 0.3584], ["C", 0.3333, 0.0, 0.3584], ["C", 0.1667, 0.1667, 0.3584], ["C", 0.3333, 0.5, 0.3584], ["C", 0.5, 0.8333, 0.3584], ["C", 0.5, 0.3333, 0.3584], ["C", 0.6667, 0.6667, 0.3584], ["C", 0.8333, 0.0, 0.3584], ["C", 0.6667, 0.1667, 0.3584], ["C", 0.8333, 0.5, 0.3584], ["C", 0.0, 0.8333, 0.3584], ["C", 0.0, 0.3333, 0.3584], ["H", 0.1667, 0.6667, 0.3354], ["H", 0.3333, 0.0, 0.3354], ["H", 0.1667, 0.1667, 0.3354], ["H", 0.3333, 0.5, 0.3354], ["H", 0.5, 0.8333, 0.3354], ["H", 0.5, 0.3333, 0.3354], ["H", 0.6667, 0.6667, 0.3354], ["H", 0.8333, 0.0, 0.3354], ["H", 0.6667, 0.1667, 0.3354], ["H", 0.8333, 0.5, 0.3354], ["H", 0.0, 0.8333, 0.3354], ["H", 0.0, 0.3333, 0.3354], ["Si", 0.0072, 0.5065, 0.9979], ["Si", 0.1662, 0.8337, 0.0003], ["Si", 0.0032, 0.0012, 0.0004], ["Si", 0.1628, 0.333, 0.0011], ["Si", 0.3345, 0.6661, 0.9988], ["Si", 0.3357, 0.1652, 0.0004], ["Si", 0.5003, 0.5003, 0.9984], ["Si", 0.6771, 0.8313, 0.9968], ["Si", 0.4968, 0.9934, 0.0015], ["Si", 0.6697, 0.328, 0.9992], ["Si", 0.8324, 0.6605, 0.0009], ["Si", 0.8284, 0.1666, 0.9991], ["C", 0.1696, 0.6685, 0.014], ["C", 0.3321, 0.9988, 0.0144], ["C", 0.1683, 0.1666, 0.0141], ["C", 0.3335, 0.4984, 0.0131], ["C", 0.5048, 0.8286, 0.0127], ["C", 0.5033, 0.3343, 0.0121], ["C", 0.6648, 0.6619, 0.0135], ["C", 0.8355, 0.0018, 0.0123], ["C", 0.6628, 0.1613, 0.0146], ["C", 0.8343, 0.4941, 0.0136], ["C", 0.9973, 0.8315, 0.0137], ["C", 0.9958, 0.3326, 0.013], ["Si", 0.1676, 0.6673, 0.0538], ["Si", 0.3333, 0.0001, 0.0542], ["Si", 0.1673, 0.167, 0.0541], ["Si", 0.3342, 0.5006, 0.0536], ["Si", 0.5017, 0.8325, 0.0533], ["Si", 0.5015, 0.3344, 0.0533], ["Si", 0.6659, 0.6662, 0.0537], ["Si", 0.8335, 0.0007, 0.0532], ["Si", 0.6665, 0.1663, 0.0542], ["Si", 0.8341, 0.4989, 0.0537], ["Si", 0.9999, 0.8333, 0.0539], ["Si", 0.999, 0.3337, 0.0535], ["C", 0.1667, 0.5, 0.0674], ["C", 0.3333, 0.8333, 0.0674], ["C", 0.1667, 1.0, 0.0674], ["C", 0.3333, 0.3333, 0.0674], ["C", 0.5, 0.6667, 0.0674], ["C", 0.5, 0.1667, 0.0674], ["C", 0.6667, 0.5, 0.0674], ["C", 0.8333, 0.8333, 0.0674], ["C", 0.6667, 1.0, 0.0674], ["C", 0.8333, 0.3333, 0.0674], ["C", 0.0, 0.6667, 0.0674], ["C", 0.0, 0.1667, 0.0674], ["Si", 0.1667, 0.5, 0.1081], ["Si", 0.3333, 0.8333, 0.1081], ["Si", 0.1667, 1.0, 0.1081], ["Si", 0.3333, 0.3333, 0.1081], ["Si", 0.5, 0.6667, 0.1081], ["Si", 0.5, 0.1667, 0.1081], ["Si", 0.6667, 0.5, 0.1081], ["Si", 0.8333, 0.8333, 0.1081], ["Si", 0.6667, 1.0, 0.1081], ["Si", 0.8333, 0.3333, 0.1081], ["Si", 0.0, 0.6667, 0.1081], ["Si", 0.0, 0.1667, 0.1081], ["C", 0.1667, 0.6667, 0.1216], ["C", 0.3333, 0.0, 0.1216], ["C", 0.1667, 0.1667, 0.1216], ["C", 0.3333, 0.5, 0.1216], ["C", 0.5, 0.8333, 0.1216], ["C", 0.5, 0.3333, 0.1216], ["C", 0.6667, 0.6667, 0.1216], ["C", 0.8333, 0.0, 0.1216], ["C", 0.6667, 0.1667, 0.1216], ["C", 0.8333, 0.5, 0.1216], ["C", 0.0, 0.8333, 0.1216], ["C", 0.0, 0.3333, 0.1216], ["Si", 0.1667, 0.6667, 0.1621], ["Si", 0.3333, 0.0, 0.1621], ["Si", 0.1667, 0.1667, 0.1621], ["Si", 0.3333, 0.5, 0.1621], ["Si", 0.5, 0.8333, 0.1621], ["Si", 0.5, 0.3333, 0.1621], ["Si", 0.6667, 0.6667, 0.1621], ["Si", 0.8333, 0.0, 0.1621], ["Si", 0.6667, 0.1667, 0.1621], ["Si", 0.8333, 0.5, 0.1621], ["Si", 0.0, 0.8333, 0.1621], ["Si", 0.0, 0.3333, 0.1621], ["C", 1.0, 0.5, 0.1755], ["C", 0.1667, 0.8333, 0.1755], ["C", 0.0, 0.0, 0.1755], ["C", 0.1667, 0.3333, 0.1755], ["C", 0.3333, 0.6667, 0.1755], ["C", 0.3333, 0.1667, 0.1755], ["C", 0.5, 0.5, 0.1755], ["C", 0.6667, 0.8333, 0.1755], ["C", 0.5, 1.0, 0.1755], ["C", 0.6667, 0.3333, 0.1755], ["C", 0.8333, 0.6667, 0.1755], ["C", 0.8333, 0.1667, 0.1755], ["Si", 1.0, 0.5, 0.2161], ["Si", 0.1667, 0.8333, 0.2161], ["Si", 0.0, 0.0, 0.2161], ["Si", 0.1667, 0.3333, 0.2161], ["Si", 0.3333, 0.6667, 0.2161], ["Si", 0.3333, 0.1667, 0.2161], ["Si", 0.5, 0.5, 0.2161], ["Si", 0.6667, 0.8333, 0.2161], ["Si", 0.5, 1.0, 0.2161], ["Si", 0.6667, 0.3333, 0.2161], ["Si", 0.8333, 0.6667, 0.2161], ["Si", 0.8333, 0.1667, 0.2161], ["C", 0.1667, 0.6667, 0.2296], ["C", 0.3333, 0.0, 0.2296], ["C", 0.1667, 0.1667, 0.2296], ["C", 0.3333, 0.5, 0.2296], ["C", 0.5, 0.8333, 0.2296], ["C", 0.5, 0.3333, 0.2296], ["C", 0.6667, 0.6667, 0.2296], ["C", 0.8333, 0.0, 0.2296], ["C", 0.6667, 0.1667, 0.2296], ["C", 0.8333, 0.5, 0.2296], ["C", 0.0, 0.8333, 0.2296], ["C", 0.0, 0.3333, 0.2296], ["H", 0.1667, 0.6667, 0.2526], ["H", 0.3333, 0.0, 0.2526], ["H", 0.1667, 0.1667, 0.2526], ["H", 0.3333, 0.5, 0.2526], ["H", 0.5, 0.8333, 0.2526], ["H", 0.5, 0.3333, 0.2526], ["H", 0.6667, 0.6667, 0.2526], ["H", 0.8333, 0.0, 0.2526], ["H", 0.6667, 0.1667, 0.2526], ["H", 0.8333, 0.5, 0.2526], ["H", 0.0, 0.8333, 0.2526], ["H", 0.0, 0.3333, 0.2526], ["O", 0.3131, 0.0867, 0.866], ["O", 0.5959, 0.325, 0.7436], ["O", 0.8183, 0.5752, 0.9091], ["O", 0.7637, 0.6357, 0.7853], ["O", 0.4563, 0.0201, 0.6921], ["B", 0.0139, 0.537, 0.8024], ["Sn", 0.3581, 0.523, 0.788], ["O", 0.365, 0.1794, 0.6228], ["O", 0.0737, 0.6397, 0.9075], ["B", 0.0775, 0.5241, 0.6913], ["O", 0.1735, 0.0795, 0.7936], ["O", 0.023, 0.0173, 0.9656], ["O", 0.9351, 0.1969, 0.6956], ["B", 0.1634, 0.9445, 0.7895], ["O", 0.254, 0.9458, 0.6637], ["O", 0.2318, 0.9391, 0.7153], ["B", 0.1291, 0.8588, 0.6497], ["O", 0.1597, 0.8365, 0.9659], ["O", 0.424, 0.3775, 0.7711], ["O", 0.2434, 0.6875, 0.7489], ["O", 0.8189, 0.6272, 0.9675], ["O", 0.5603, 0.2197, 0.8522], ["Sn", 0.2644, 0.2733, 0.9441], ["B", 0.0327, 0.9892, 0.9378], ["O", 0.0267, 0.5263, 0.9639], ["B", 0.5084, 0.3535, 0.7565], ["O", 0.6114, 0.7467, 0.7209], ["B", 0.8438, 0.1766, 0.8374], ["O", 0.375, 0.4191, 0.9161], ["O", 0.8573, 0.0105, 0.663], ["O", 0.7583, 0.7608, 0.8263], ["O", 0.6078, 0.1073, 0.9291], ["O", 0.6273, 0.3084, 0.6232], ["B", 0.9257, 0.3178, 0.8877], ["O", 0.0464, 0.4337, 0.7152], ["O", 0.9057, 0.5299, 0.819], ["O", 0.6631, 0.454, 0.834], ["O", 0.1004, 0.2613, 0.7876], ["O", 0.8599, 0.201, 0.8672], ["B", 0.2143, 0.7796, 0.8197], ["O", 0.9439, 0.2825, 0.8212], ["O", 0.1462, 0.824, 0.6222], ["O", 0.3748, 0.877, 0.9224], ["O", 0.8544, 0.1801, 0.7729], ["O", 0.0752, 0.6482, 0.6948], ["B", 0.2927, 0.1981, 0.8562], ["O", 0.2316, 0.9095, 0.811], ["B", 0.5436, 0.3338, 0.8438], ["B", 0.6936, 0.6962, 0.801], ["B", 0.3072, 0.9643, 0.6908], ["O", 0.506, 0.4976, 0.624], ["O", 0.7535, 0.9603, 0.7455], ["B", 0.0929, 0.4481, 0.6382], ["O", 0.3348, 0.1645, 0.9653], ["O", 0.494, 0.3057, 0.6645], ["B", 0.8922, 0.0496, 0.6355], ["O", 0.3282, 0.6601, 0.9642], ["B", 0.8272, 0.6732, 0.7593], ["O", 0.3572, 0.7288, 0.7039], ["B", 0.5094, 0.6008, 0.7229], ["B", 0.7316, 0.8271, 0.7371], ["B", 0.0749, 0.1208, 0.7868], ["B", 0.5481, 0.9902, 0.6788], ["Sn", 0.7955, 0.3675, 0.758], ["O", 0.6908, 0.081, 0.6808], ["O", 0.0085, 0.4896, 0.6229], ["B", 0.4437, 0.0925, 0.8611], ["O", 0.8339, 0.931, 0.8817], ["B", 0.4255, 0.7176, 0.6801], ["O", 0.4753, 0.9746, 0.9677], ["B", 0.9265, 0.2985, 0.7119], ["B", 0.4819, 0.9817, 0.9381], ["B", 0.9751, 0.2823, 0.7914], ["Sn", 0.5467, 0.5092, 0.6674], ["B", 0.4855, 0.5244, 0.932], ["O", 0.8843, 0.4158, 0.8895], ["O", 0.8556, 0.1452, 0.6225], ["O", 0.1101, 0.4761, 0.6665], ["O", 0.0944, 0.8568, 0.7672], ["Sn", 0.7794, 0.7062, 0.9338], ["O", 0.1211, 0.1101, 0.92], ["O", 0.9637, 0.8695, 0.9227], ["O", 0.1561, 0.3766, 0.6245], ["O", 0.1491, 0.328, 0.9665], ["Sn", 0.1949, 0.7051, 0.9414], ["O", 0.573, 0.6892, 0.7905], ["B", 0.692, 0.1908, 0.952], ["O", 0.3679, 0.7129, 0.6221], ["O", 0.8348, 0.6686, 0.6233], ["Sn", 0.1094, 0.7504, 0.7333], ["O", 0.702, 0.3359, 0.7955], ["O", 0.9724, 0.9992, 0.6218], ["O", 0.5878, 0.639, 0.9181], ["O", 0.4841, 0.4892, 0.9622], ["O", 0.2753, 0.7652, 0.8442], ["O", 0.4882, 0.7708, 0.8582], ["O", 0.7088, 0.8205, 0.9635], ["O", 0.5177, 0.4923, 0.7113], ["Sn", 0.0048, 0.1225, 0.8852], ["O", 0.7474, 0.0429, 0.8277], ["B", 0.4094, 0.8408, 0.8563], ["O", 0.7957, 0.1642, 0.9643], ["B", 0.8465, 0.0509, 0.7659], ["O", 0.4985, 0.8503, 0.6642], ["O", 0.7996, 0.2707, 0.7236], ["O", 0.8943, 0.5954, 0.749], ["O", 0.3848, 0.5795, 0.7388], ["O", 0.9383, 0.0136, 0.7789], ["B", 0.7585, 0.4407, 0.816], ["B", 0.495, 0.2648, 0.6371], ["B", 0.3268, 0.6661, 0.7306], ["O", 0.0187, 0.2959, 0.9045], ["O", 0.9947, 0.4303, 0.7814], ["O", 0.8237, 0.7743, 0.7421], ["O", 0.1442, 0.6564, 0.8033], ["O", 0.7533, 0.6485, 0.6712], ["O", 0.4259, 0.6014, 0.6712], ["O", 0.9962, 0.8072, 0.6616], ["B", 0.927, 0.5489, 0.9036], ["O", 0.1608, 0.1895, 0.8574], ["O", 0.6685, 0.296, 0.9644], ["Sn", 0.6936, 0.8672, 0.8501], ["O", 0.4092, 0.3226, 0.8451], ["B", 0.8609, 0.7086, 0.6518], ["B", 0.5023, 0.8418, 0.6307], ["B", 0.8233, 0.0929, 0.6802], ["O", 0.6315, 0.8358, 0.6217], ["O", 0.5084, 0.9751, 0.6219], ["O", 0.4702, 0.9815, 0.8645]]}, "definitions": "The barrier for holes is the channel's valence edge less the insulator's, and that for electrons is the insulator's conduction edge less the channel's. By our own rule, the glass's valence edge passes over one filled level for every 20 anions, which in oxides usually puts it 0.2 to 0.7 eV under the highest, and with nitrogen can put it further. Its conduction edge passes over up to as many empty levels that are spread over fewer than ten atoms.", "notes_on_the_results": {"why_null": "Most of this design's stacks have no gap, so charge can cross their interfaces and pin the line-up. The mean barriers are left null, as are those of each stack with no gap."}, "run_times": ["r²SCAN and HSE06 on the channel's crystal (8 atoms): 8 s on 16 vCPUs (Intel Xeon).", "melt, quench and vibrations of the glass with PET-MAD, 6 runs (130 atoms): 2,606 to 3,241 s each on 4 vCPUs (AMD EPYC).", "r²SCAN relaxation of the glass in the DFT code, 6 runs (130 atoms): 393 to 1,575 s each on 16 vCPUs (Intel Xeon).", "levels of the glass in the DFT code, once with HSE06 and twice with dielectric-dependent PBE0, 6 runs (130 atoms): 357 to 1,425 s each on 16 vCPUs (Intel Xeon).", "melt and quench of the insulator on the channel with PET-MAD, 10 runs (297 atoms): 639 to 1,884 s each on 16 vCPUs (AMD EPYC, Intel Xeon).", "r²SCAN relaxation of the stack in the DFT code, 10 runs (393 atoms): 293 to 904 s each on 16 vCPUs (Intel Xeon)."]}